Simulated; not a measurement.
{"formula": "ScSe5", "space_group": "Cmcm", "property": "Seebeck coefficient against doping and temperature", "of": {"carriers": "electrons"}, "method": {"name": "Boltzmann equation at a constant relaxation time, on HSE06's bands with spin–orbit coupling, as our own script fitted them to its levels and r²SCAN's", "program": "The DFT code and BoltzTraP2 26.3.1", "known_error": "In our tests on five undoped semimetals at 300 K, it had the wrong sign in two, and missed the measured coefficients by 8 to 79 μV/K, while it gave another, Fe₂VAl, a false gap of about 1 eV. In later tests with the DFT code on ScAs and WSi₂, whose bands overlap by over 1 eV, it had the right signs, and missed their small coefficients by up to 7 μV/K. Our only test on a doped crystal whose bands overlap by over 0.1 eV in r²SCAN was Cu₃SbSe₄, which is really a semiconductor, and there it missed measured coefficients by up to 370 μV/K."}, "notes": ["Each mass is that of one parabolic band with as many electrons and the same conductivity or Seebeck coefficient. Those are of the electrons alone, and count the undoped crystal's own among them. The Seebeck mass is null where no such band was found.", "While one sign of carrier conducts, the coefficient depends on how the relaxation time changes with energy, and not on its length. The second set of values has scattering in proportion to the density of states, which in doped crystals missed measurements by more, nearly always falling short, and sometimes had the wrong sign. Among undoped semimetals it had the measured sign in CoSi, NbP, NbAs, TaAs and ScAs, but on r²SCAN's bands not in Fe₂VAl.", "Doping only moves the Fermi level in the static crystal's bands, which is crude at 10²¹ per cm³. Phonon drag and polarons are left out, and whether the crystal can be so doped or so heated isn't calculated."], "caution": "Some of these results are doubtful; see the notes after them.", "values": {"seebeck_coefficient_microvolt_per_K": null}, "structure": {"cell": {"a": 3.52, "b": 14.296, "c": 12.259}, "sites": [["Sc", "4c", 0, 0.1765, 0.25], ["Se", "4c", 0, 0.82, 0.25], ["Se", "8f", 0, 0.2835, 0.0632], ["Se", "8f", 0, 0.449, 0.6554]], "relaxed_in": "r²SCAN+rVV10", "starting_structure": "a calculated one from the Alexandria database"}, "ground_state": {"method": "r²SCAN+rVV10", "program": "dft", "energy_above_hull_meV_per_atom": 128, "magnetic_order": "none"}, "notes_on_the_results": {"notes": ["The interpolation misses further points by about 14 meV, which is more than our check allows. So the figures are only a guide, and aren't counted as this crystal's values.", "The bands are r²SCAN's, corrected by a fit to HSE06's own levels at 48 k-points. Near the edges the fit misses a point that is left out of it by about 12 meV, on average.", "The bands have an overlap of 1.84 eV, against an overlap of 1.43 eV in r²SCAN with spin–orbit coupling. A narrow gap or an overlap can change much with the method, and these results with it. HSE06 was made self-consistent on a thin k-mesh, which can widen a narrow gap by about 0.05 eV.", "Within 0.3 eV of their bottom, the conduction bands have minima at a point near k = (0.33, 0.56, 0.5) (4 valleys), at a point near k = (0.43, 0.07, 0.5) (2 valleys, 0.01 eV higher) and at a point near k = (0.53, 0.01, 0.31) (2 valleys, 0.09 eV higher). Here k is in the reciprocal axes of the conventional cell. Near the valence band's top the fit misses one of HSE06's own levels by 26 meV. Valleys with a barrier of under 15 meV between them count as one.", "BoltzTraP2 interpolated the bands from 810 k-points that symmetry leaves distinct, and misses further points in and around the overlap by about 14 meV.", "If the real crystal has a gap, even HSE06 may leave it too narrow or closed, since the structure was relaxed without one, which can move the bonds that set it.", "The undoped crystal's own electrons and holes change the coefficient by 10 μV/K or more up to 10²¹ per cm³ at 300 K, up to 10²¹ at 600 K and up to 10²¹ at 900 K, and the second set's often at heavier doping and lower temperature too. Those values, of which some even have their sign reversed, hang on the overlap, and on giving electrons and holes the same relaxation time.", "The undoped values hang on the overlap, and the coefficient above all on the assumption that electrons and holes have the same relaxation time.", "The values without an axis are for grains of all orientations side by side. It can conduct under 5% as well along b as it does at best, so the coefficient there is of little use, and a few carriers of the other sign can set it.", "No doping that was calculated gives the coefficient the carriers' own sign, so they have no power factor."]}, "run_times": {"this_property": ["r²SCAN single point (12 atoms, 40 k-points): 13 s on 4 vCPUs (AMD EPYC).", "r²SCAN single point (12 atoms, 324 k-points): 10 s on 16 vCPUs (AMD EPYC).", "r²SCAN single point with band energies (12 atoms, 180 k-points, bands at 153 k-points): 26 s on 16 vCPUs (AMD EPYC).", "r²SCAN+SOC single point with band energies, 15 runs (12 atoms, 180 k-points): from 26 s (bands at 6 k-points) to 74 s (bands at 84 k-points) on 16 vCPUs, summing to 14 min.", "Gaussian-process model of a hybrid's correction to the bands, 4 runs: 2 s each on 4 vCPUs (AMD EPYC), summing to 8 s.", "HSE06+SOC single point with band energies, 4 runs (12 atoms, 12 k-points, light settings): from 65 s (bands at 9 k-points) to 99 s (bands at 12 k-points) on 32 vCPUs (AMD EPYC), summing to 5.6 min.", "BoltzTraP2, band interpolation and Boltzmann transport (12 atoms, 19 bands, 810 irreducible k-points): 57 s on 4 vCPUs (AMD EPYC).", "BoltzTraP2, band interpolation and search for valleys (12 atoms, 19 bands, 810 irreducible k-points): 38 s on 4 vCPUs (AMD EPYC).", "Together these used 7.0 vCPU-hours."]}}